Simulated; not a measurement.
{"formula": "Si2(CN2)N2", "space_group": "Aea2", "property": "point defect", "of": {"defect": "Co on C's site"}, "method": {"name": "r²SCAN supercell at one k-point, searched from several starting structures in PBEsol, corrected for its size, and set against HSE06's band edges, with the energies of the states that are stable or nearly so from a larger supercell of 168 atoms", "program": "VASP 6.6.1, with our DFT code for the band edges and the permittivity, and pydefect 0.10.1 for the correction", "known_error": "Twenty-nine levels of Ti to Cu, nearly all in tetrahedral semiconductors, were 0.2 eV from measured ones on average, but both in gaps of over 3.5 eV were 0.8 too high; formation energies were 0.5 eV off for Schottky and Frenkel pairs, nearly all in halides, and a like calculation of neutral oxygen vacancies was 0.8 eV off; those tests had no larger supercell. This method failed a later check on 3d metals on a host atom's site, though it would have passed without the cases in Ge. It missed 8 of 35 measured levels, and we allowed at most a fifth. With each missed one put at a band edge, it was off by 19% of the gap on average, and a guess of mid-gap by 23%. That leaves out 10 more, which it hadn't been run for. Of the 19 in hosts other than Ge it missed 1, and was off by 10%, against that guess's 24%."}, "notes": ["Charges from +3 to −3 were calculated, in a supercell of 84 atoms whose images lie 10.9 Å apart. There, at one mean-value k-point, away from Γ, VASP relaxed 43 defect structures with PBEsol, and then, with r²SCAN, the best at each charge that the defect held. A relaxation stops, often at its first step in the second functional, once it is predicted to gain under 4 meV more in the first or 8 meV in the second, and that gain is counted. One that runs out of steps may have up to 50 meV left. The size correction (after Kumagai and Oba) uses a static permittivity of 4.9 to 8.8 by axis.", "The remaining notes are on the crystal's structure and ground state.", "The gap in r²SCAN is typically 20 to 30% too narrow, by our tests."], "caution": "Some of these results are doubtful; see the notes after them.", "values": {"host_band_gap_eV": 5.77, "stable_charges": null, "transition_levels": [{"charges": "+1/0", "above_valence_band_eV": null, "below_conduction_band_eV": null}, {"charges": "0/-1", "above_valence_band_eV": 3.11, "below_conduction_band_eV": 2.66}, {"charges": "-1/-2", "above_valence_band_eV": 3.77, "below_conduction_band_eV": 2.0}, {"charges": "-2/-3", "above_valence_band_eV": 4.9, "below_conduction_band_eV": 0.87}], "formation_energy_with_fermi_level_at_valence_band_top_eV": {"+1": null, "0": 4.41, "-1": 7.53, "-2": 11.3, "-3": 16.2}, "formation_energy_with_fermi_level_in_mid_gap_eV": 4.41, "growth_for_these_energies": {"chemical_potentials_from_elements_at_0_K_eV": {"Co": 0.0, "C": 0.0}, "in_equilibrium_with": ["the phases into which the crystal would decompose, in its place", "elemental C", "elemental Co"]}, "unpaired_electrons": {"+1": null, "0": 3, "-1": null, "-2": 3, "-3": 2}, "capture_of_a_carrier": {"charge_before": -1, "captures": "hole", "zero_phonon_line_eV": 3.11, "relaxation_energy_eV": 1.06, "mean_phonon_energy_meV": 55, "huang_rhys_factor": null, "classical_barrier_to_nonradiative_capture_eV": null, "emission_peak_if_radiative_eV": 2.05, "emission_width_at_300_K_eV": 0.64}}, "structure": {"cell": {"a": 5.469, "b": 13.925, "c": 4.85}, "sites": [["Si", "8b", 0.0971, 0.2023, 0], ["C", "4a", 0, 0, 0.0489], ["N", "8b", 0.0286, 0.0856, 0.0551], ["N", "8b", 0.1257, 0.2281, 0.6543]], "relaxed_in": "r²SCAN", "starting_structure": "a calculated one from the Materials Project"}, "ground_state": {"method": "r²SCAN", "program": "our DFT code", "energy_above_hull_meV_per_atom": 85, "magnetic_order": "none"}, "notes_on_the_results": {"notes": ["Aligned by the mean electrostatic potential, HSE06's valence-band top lies 0.60 eV below r²SCAN's, and its conduction-band bottom 0.24 eV above r²SCAN's, whose gap is 4.93 eV with the supercell's settings. Unless it is said below, a deep level stays put while those edges move, so its depth changes by that edge's shift.", "With r²SCAN, VASP also relaxed the states that are stable or nearly so in a larger supercell, of 168 atoms whose images lie 13.9 Å apart, and corrected them likewise. That changed their energies by −0.01 eV at +1, −0.01 eV at 0, +0.05 eV at −1, +0.09 eV at −2 and −0.22 eV at −3. The results include those changes, while the structures, the relaxation that follows a capture and the energy of any state that wasn't run there are the first cell's. Counting from the valence-band top, the first cell alone gave (+1/0) at 1.14 eV; (0/−1) at 3.04 eV; (−1/−2) at 3.74 eV; (−2/−3) at 5.21 eV. Not all of that is settled. A still larger cell might move (−2/−3) by up to as much again, either way.", "Not every state passed its checks in the larger supercell: at a charge of +2, a carrier that was held in the first cell didn't stay localised there. So that cell gives no settled energy at a charge of +2. Any figure for that charge is only rough, and takes its change from the nearest states that passed, as −0.01 eV at +2.", "At so high a charge as −3, a cell of twice the volume isn't known to be more accurate than the first, so what rests on its change there is less sure.", "At a charge of −1, with two unpaired electrons and 94% of the atoms' spin on one Co, it has 2 N at 1.68 Å, where C had 2 N at 1.20 Å, and lies 0.7 Å off the site, and 2 N atoms have moved 0.7 Å off their sites. At a charge of −2, with three unpaired electrons and 87% of the atoms' spin on one Co, it has 2 N at 1.78 Å, where C had 2 N at 1.20 Å, and lies 0.7 Å off the site, and 2 N atoms have moved 1.1 Å away from the defect's site. At a charge of 0, with three unpaired electrons and 76% of the atoms' spin on one Co, it has 2 N at 1.67 Å, where C had 2 N at 1.20 Å, and lies 1.1 Å off the site. At a charge of +1, with two unpaired electrons and 83% of the atoms' spin on one Co, it has 2 N at 1.65 Å, where C had 2 N at 1.20 Å, and lies 1.0 Å off the site, and one N atom has moved 0.8 Å towards the defect's site. At a charge of −3, with two unpaired electrons and 95% of the atoms' spin on one Co, it has 2 N at 1.85 Å, where C had 2 N at 1.20 Å, and lies 0.7 Å off the site, and 2 N atoms have moved 1.2 Å away from the defect's site.", "By these energies the crystal can't form from N₂ at 1000 K and 1 bar (−1.03 eV for N), so, of the growths that its competing phases allow, the one that needs the least of that gas is taken, whether or not it is the best. These energies put the crystal 82 meV per atom above its competing phases of other formulas, so it is taken as level with them, which narrows the chemical potentials' range or fixes them.", "At a charge of −1 the defect can capture a hole from the valence-band top, which frees 3.11 eV. The atoms then move, by 5.8 amu^½ Å in mass-weighted distance, and give 1.06 eV to phonons, so the emission peaks at 2.05 eV. Of that relaxation, 0.26 eV is the correction for the cell's size, mostly for the ions' polarisation beyond it. The motion and its forces are only those within the cell. By the forces that set off that motion, the phonons' mean energy is 55 meV. That makes the band 0.57 eV wide at half its height in the cold, and 0.64 eV at 300 K. The classical barrier to capture and the Huang–Rhys factor are too sensitive to the small forces that were left on the initial structure to be given. Any error in HSE06's gap passes into these energies. Stiff modes rule the phonons' mean energy, and far softer ones the atoms' motion, so a Huang–Rhys factor made from that energy couldn't be trusted. This isn't the light of a transition within Co's own d or f shells, which wasn't calculated. The hole is taken from its band's edge, though by this method it first traps itself in this crystal, by 0.30 eV, which would lower the zero-phonon line by as much. In our tests in GaN, this method's emission peaks were 0.15 to 0.9 eV too low.", "Where Co has a partly filled d or f shell, its levels are less sure, since r²SCAN misplaces such a shell. The spin isn't settled, since in the first supercell, with four unpaired electrons the charge of +1 lies only about 0.15 eV higher than with two; and with four unpaired electrons the charge of −1 lies only about 0.06 eV higher than with two.", "This method gives each carrier all of its band edge's move from r²SCAN to HSE06, or none of it, though a carrier may really take a part. Carriers that several atoms near the defect share, or that spread widely only in the larger supercell, are given none, which may leave the calculated state too low at a charge of +3, +2 and +1. Carriers in a wide orbital are given all of it, which raises the calculated state by 1.2 eV at a charge of +3, and may be too much. So the energy at a charge of +3, +2 or +1 turns on that, and isn't settled. That leaves the list of stable charges and the level (+1/0) unsettled.", "These numbers aren't settled, and are only for information. The charges that came out stable are +1, 0, −1, −2 and −3. With the Fermi level at the valence-band top, the formation energy came out at 5.22 eV at a charge of +3, 3.37 eV at +2 and 3.27 eV at +1. Counted from the valence-band top, the runs put the level (+1/0) at 1.14 eV.", "With the Fermi level less than 0.37 eV below the conduction-band bottom its energy is below zero, so it would form until it had pushed the Fermi level back. No growth is in equilibrium with so unstable a crystal. Its own atoms' chemical potentials are on average 0.08 eV higher than those that are used, and one element's may be many times that, which would shift the formation energies, but not the levels. The supercell's shape and volume were held, and the strain around this Co reaches its images, so the formation energies may be too high or too low.", "The size correction reaches 1.9 eV in the first supercell, so the energy at a charge of −3 is less sure. By this method, the last electron at a charge of −3 is bound hardly more deeply, if at all, than one that traps itself in the perfect crystal, which gains 1.38 eV with its self-interaction avoided. So it may belong or pass to the host, and that charge may not be stable. Only the nearest neighbours are listed, so longer bonds may be left out. HSE06 often makes so wide a gap too narrow, by a few tenths of an eV or, in the widest, by over 2 eV, so levels may lie further from one edge or both than is given, and one just inside the true gap may be missed. The edges' error also passes into the formation energies of charged states, and of those with a shallow or localised carrier."]}, "run_times": {"this_property": ["Our DFT code, r²SCAN single point (14 atoms, 75 k-points): 8 s on 4 vCPUs (AMD EPYC).", "Our DFT code, HSE06 single point with band energies (14 atoms, 36 k-points, bands at 5 k-points): 26 s on 16 vCPUs (AMD EPYC).", "Our DFT code, r²SCAN single point with band energies (14 atoms, 144 k-points, bands at 4 k-points): 12 s on 4 vCPUs (AMD EPYC).", "Our DFT code, r²SCAN DFPT Γ-point phonons, permittivity and Born charges with their ground state (14 atoms, 75 k-points, further k-points of its own for the field's response): 12 s on 16 vCPUs (AMD EPYC).", "pydefect, finite-size charge corrections, 53 runs: 1 to 4 s each on 4 vCPUs (AMD EPYC), summing to 2.1 min.", "Its runs, timed or not, include those on the perfect crystal, and any on an element, but not those behind its hull of competing phases."]}}